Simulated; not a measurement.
{"formula": "Au2SnF8", "space_group": "P-1", "property": "one free layer's structure and bands, and the energy to peel it off the crystal", "method": {"name": "r²SCAN+rVV10, with HSE06 for the gap that is marked so", "program": "dft", "known_error": "In our tests its exfoliation energies lay within the wide scatter of measurements for three crystals and 35% under the one measurement for a fourth, the gaps of 11 monolayers were on average a fifth narrower than tunnelling spectra give on a substrate (which itself narrows them), and the ionisation energies of three dichalcogenides were within 0.15 eV of the usual values on a substrate, so that with the narrow gaps their affinities came out 0.4 to 0.6 eV too large, while wide-gap BN's ionisation energy was 1.5 eV too small. Those tests were all without HSE06."}, "notes": ["Here k is in the reciprocal vectors of the layer's cell.", "The layer's other figures leave out spin–orbit coupling.", "The shortest contact between the crystal's layers is F–F.", "The layer was relaxed with about 14 Å of vacuum between its images, keeping its symmetry, and wasn't tested for distortions or unstable vibrations. Its cell is converged to about 0.3% by its stress, with any steps made between relaxations in fixed cells.", "The space group and the ground state are the bulk crystal's, as are the sizes of the errors in the later notes, though their warnings about the method hold for the layer too.", "The remaining notes are on the crystal's structure and ground state.", "In our tests on compounds of Rh, Ir, Pd, Pt or Au with oxygen or a halogen, the gap in r²SCAN+rVV10 was typically 30 to 50% narrower than HSE06's, which may itself be too wide.", "With spin–orbit coupling a gap in r²SCAN+rVV10 is usually too narrow, so it needn't be nearer the real one than the gap without."], "caution": "Some of these results are doubtful; see the notes after them.", "structure": {"free_layer": {"layer_group_in_its_standard_setting": "p-1", "cell": {"a": 4.852, "b": 7.675, "gamma": 106.44}, "columns": ["element", "x", "y", "height_Å"], "atoms": [["Au", 0.3772, 0.6189, -0.27], ["Au", 0.6228, 0.3811, 0.27], ["Sn", 0.0, 0.0, 0.0], ["F", 0.7703, 0.9957, -1.538], ["F", 0.1016, 0.4443, -1.291], ["F", 0.146, 0.8052, -0.839], ["F", 0.347, 0.1902, -0.81], ["F", 0.653, 0.8098, 0.81], ["F", 0.854, 0.1948, 0.839], ["F", 0.8984, 0.5557, 1.291], ["F", 0.2297, 0.0043, 1.538]], "relaxed_in": "r²SCAN+rVV10"}, "bulk_crystal": {"cell": {"a": 5.031, "b": 5.659, "c": 6.012, "alpha": 93.97, "beta": 107.46, "gamma": 104.01}, "sites": [["Au", "2i", 0.244, 0.6529, 0.582], ["Sn", "1a", 0, 0, 0], ["F", "2i", 0.1958, 0.7604, 0.8882], ["F", "2i", 0.2004, 0.2379, 0.8541], ["F", "2i", 0.3128, 0.5629, 0.2979], ["F", "2i", 0.3355, 0.0833, 0.3023]], "relaxed_in": "r²SCAN+rVV10", "starting_structure": "a calculated one from the Alexandria database"}}, "values": {"exfoliation_energy_meV_per_Å2": 21.6, "exfoliation_energy_meV_per_atom": 72, "layer_band_gap_eV": 2.05, "layer_gap_is_direct": null, "layer_least_direct_gap_eV": 2.1, "layer_least_direct_gap_at": "Γ", "layer_band_gap_hse06_eV": 3.34, "layer_band_gap_with_spin_orbit_eV": 1.94, "layer_ionisation_energy_eV": 9.26, "layer_electron_affinity_eV": 7.21, "layer_magnetic_order": "none", "layer_thickness_between_outermost_nuclei_Å": 3.08, "layer_strain_when_freed_percent": {"least": -4.8, "greatest": 2.0}, "layer_spacing_in_the_crystal_Å": 4.26, "shortest_contact_between_layers_Å": 2.74}, "ground_state": {"method": "r²SCAN+rVV10", "program": "dft", "energy_above_hull_meV_per_atom": 23, "magnetic_order": "none"}, "notes_on_the_results": {"notes": ["The layer's gap comes out indirect, with its valence top at k = (0.5, −0.5) and its conduction bottom at Γ, but by under 0.1 eV, too little for the method to settle.", "In HSE06, by the DFT code, at the same positions and without spin–orbit coupling, the layer's gap is 3.34 eV, direct or nearly so. The crystal's gap in HSE06 is 3.11 eV.", "In the DFT code's r²SCAN+rVV10, the layer's gap is 1.94 eV with spin–orbit coupling and 2.05 eV without."]}, "run_times": {"this_property": ["r²SCAN+rVV10 single point, 15 runs (11 atoms): from 6 s to 18 s (both of those: 105 k-points) on 4 vCPUs, summing to 2.9 min.", "r²SCAN+rVV10 relaxation in a fixed cell, 8 runs (11 atoms, 15 k-points, cell with vacuum): from 12 s (5 steps) to 41 s (7 steps) on 4 vCPUs, summing to 2.6 min.", "r²SCAN+rVV10 single point with band energies, 4 runs (11 atoms, 15 k-points, cell with vacuum): from 13 s (bands at 58 k-points) to 16 s (bands at 80 k-points) on 16 vCPUs (AMD EPYC), summing to 60 s.", "HSE06 single point with band energies (11 atoms, 18 k-points, bands at 6 k-points): 31 s on 32 vCPUs (AMD EPYC).", "HSE06 single point with band energies (11 atoms, 75 k-points, bands at 6 k-points): 32 s on 16 vCPUs (AMD EPYC).", "r²SCAN+rVV10+SOC single point with band energies, 2 runs (11 atoms, 12 k-points, cell with vacuum): 12 s (with a search for the band edges over many further k-points) and 17 s (bands at 14 k-points) on 16 vCPUs (AMD EPYC).", "Together these used 71 vCPU-minutes."]}}